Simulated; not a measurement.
{"formula": "La2Cu4AuGe3", "space_group": "P-4m2", "property": "electric field gradients and quadrupole couplings", "method": {"name": "r²SCAN", "program": "dft", "known_error": "These runs use's own PAW data, which differ from the ground state's."}, "notes": ["The gradients are for atoms at rest. Vzz is the tensor's principal value of largest size. A coupling is the size of eQVzz/h, for the isotope's tabulated quadrupole moment Q (Stone, IAEA, INDC(NDS)-0833, 2021). A site's number counts its element's sites in the structure's order.", "Spin–orbit coupling is left out, which can move the gradients at and beside Au. In our tests it moved some heavy elements' by next to nothing, and Bi's in Bi₂Se₃ by over half."], "caution": "Some of these results are doubtful; see the notes after them.", "values": {"sites": {"La": {"Vzz_1e21_V_per_m2": 2.89, "asymmetry": 0.9, "isotope": "139La", "quadrupole_coupling_size_MHz": 14.4, "highest_NQR_line_MHz": 2.82}, "Cu1": {"Vzz_1e21_V_per_m2": -1.01, "asymmetry": 0.0, "isotope": "63Cu", "quadrupole_coupling_size_MHz": 5.39, "highest_NQR_line_MHz": 2.69}, "Cu2": {"Vzz_1e21_V_per_m2": -0.49, "asymmetry": 0.0, "isotope": "63Cu", "quadrupole_coupling_size_MHz": 2.63, "highest_NQR_line_MHz": 1.31}, "Cu3": {"Vzz_1e21_V_per_m2": -1.89, "asymmetry": 0.96, "isotope": "63Cu", "quadrupole_coupling_size_MHz": 10.1, "highest_NQR_line_MHz": 5.74}, "Au": {"Vzz_1e21_V_per_m2": 23.3, "asymmetry": 0.0, "Vzz_axis": "along c", "isotope": "197Au", "quadrupole_coupling_size_MHz": 308, "highest_NQR_line_MHz": 154}, "Ge1": {"Vzz_1e21_V_per_m2": -10.5, "asymmetry": 0.0, "isotope": "73Ge", "quadrupole_coupling_size_MHz": 49.8, "highest_NQR_line_MHz": 8.29}, "Ge2": {"Vzz_1e21_V_per_m2": 1.73, "asymmetry": 0.02, "isotope": "73Ge", "quadrupole_coupling_size_MHz": 8.2, "highest_NQR_line_MHz": 1.37}}}, "structure": {"cell": {"a": 4.303, "c": 9.945}, "sites": [["La", "2g", 0, 0.5, 0.2425], ["Cu", "1a", 0, 0, 0], ["Cu", "1b", 0.5, 0.5, 0], ["Cu", "2g", 0, 0.5, 0.6327], ["Au", "1c", 0.5, 0.5, 0.5], ["Ge", "1d", 0, 0, 0.5], ["Ge", "2g", 0, 0.5, 0.8731]], "relaxed_in": "r²SCAN", "starting_structure": "a calculated one from the Alexandria database"}, "ground_state": {"method": "r²SCAN", "program": "dft", "energy_above_hull_meV_per_atom": 53, "magnetic_order": "none"}, "notes_on_the_results": {"notes": ["By Löwdin's projections in the DFT code, Au's d orbitals hold 9.67 electrons, and dxy + dx²−y² − (dxz + dyz)/2 − dz² is 0.00, with z along the axis of Vzz. These counts move charge from anions to cations, so they compare only between sites with like neighbours, and to about 0.03 electron. A positive imbalance makes Vzz more positive, but uneven p orbitals, which aren't counted, often outweigh it.", "The gradient at Au is less sure than the known error says. Those of linear gold(I) were 11 to 38% too small, and those of square-planar gold(III) up to 1.9 mm/s off, most of all where the measured one is near zero.", "At La, Cu1, Cu2, Cu3, Ge1 and Ge2, a coarser mesh of k-points may change the gradient by up to a quarter, or by 0.04 × 10²¹ V/m² where it is small.", "Where the asymmetry is near 1, Vzz's sign and axis say little."]}, "run_times": {"this_property": ["r²SCAN single point with electric field gradients (10 atoms, 2,250 k-points): 84 s on 4 vCPUs (Intel Xeon).", "r²SCAN single point with electric field gradients on a coarser k-mesh as a check (10 atoms, 1,024 k-points): 1.9 min on 4 vCPUs (Intel Xeon).", "r²SCAN single point (10 atoms, 486 k-points): 62 s on 4 vCPUs (AMD EPYC).", "Together these used 17 vCPU-minutes."]}}